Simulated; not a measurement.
{"formula": "Cs2UO2Br4", "space_group": "P2_1/c", "property": "Seebeck coefficient against doping and temperature", "of": {"carriers": "electrons"}, "method": {"name": "Boltzmann equation at a constant relaxation time, on r²SCAN's bands with spin–orbit coupling and without rVV10", "program": "The DFT code and BoltzTraP2 26.3.1", "known_error": "In our only tests with gaps over 1 eV in r²SCAN, on three oxides and TiCoSb, whose gaps reach 2.2 eV, it fell short of all 14 measured coefficients, typically by a third. Our checks add no k-points between the lines that a note describes, so a value can occasionally be off by several times what they show, above all where many bands cross near an edge, as in a supercell."}, "notes": ["Each mass is that of one parabolic band with as many electrons and the same conductivity or Seebeck coefficient.", "The values without an axis are for grains of all orientations side by side. In so low a symmetry the axes are the conductivity's principal ones, which are found anew at each doping and temperature.", "While one sign of carrier conducts, the coefficient depends on how the relaxation time changes with energy, and not on its length. The second set of values has scattering in proportion to the density of states, which in doped crystals missed measurements by more, nearly always falling short, and sometimes had the wrong sign.", "Doping only moves the Fermi level in the static crystal's bands, which is crude at 10²¹ per cm³. Phonon drag and polarons are left out, and whether the crystal can be so doped or so heated isn't calculated.", "The remaining notes are on the crystal's structure and ground state.", "Where empty 5f levels set the gap, that in r²SCAN+rVV10 can be far narrower than a hybrid functional's, and we haven't tested it against measurement.", "With spin–orbit coupling a gap in r²SCAN+rVV10 is usually too narrow, so it needn't be nearer the real one than the gap without."], "caution": "Some of these results are doubtful; see the notes after them.", "values": {"net_doping_per_cm3": [1e+18, 1e+19, 1e+20, 1e+21], "seebeck_coefficient_microvolt_per_K": {"300 K": [-756, -558, -359, -151], "600 K": [-787, -588, -389, -186], "900 K": [-790, -605, -406, -204]}, "seebeck_coefficient_with_scattering_by_density_of_states_microvolt_per_K": {"300 K": [-749, -551, -352, -144], "600 K": [-784, -585, -386, -184], "900 K": [-746, -603, -405, -203]}, "seebeck_coefficient_by_axis_microvolt_per_K": {"best conducting": {"300 K": [-753, -555, -356, -147], "600 K": [-781, -582, -383, -179], "900 K": [-791, -599, -400, -197]}, "second": {"300 K": [-759, -561, -362, -155], "600 K": [-797, -598, -399, -198], "900 K": [-794, -615, -417, -215]}, "third": {"300 K": [-762, -564, -365, -157], "600 K": [-789, -591, -392, -188], "900 K": [-782, -605, -406, -203]}}, "conductivity_over_relaxation_time_1e18_per_ohm_m_s": {"300 K": [0.0001, 0.001, 0.0099, 0.084], "600 K": [5e-05, 0.0005, 0.005, 0.044], "900 K": [3.4e-05, 0.00034, 0.0034, 0.031]}, "conductivity_over_relaxation_time_by_axis_1e18_per_ohm_m_s": {"best conducting": {"300 K": [0.00017, 0.0017, 0.017, 0.14], "600 K": [8.3e-05, 0.00083, 0.0082, 0.072], "900 K": [5.5e-05, 0.00054, 0.0054, 0.048]}, "second": {"300 K": [8.4e-05, 0.00084, 0.0083, 0.07], "600 K": [4.4e-05, 0.00044, 0.0044, 0.039], "900 K": [3.1e-05, 0.00031, 0.0031, 0.029]}, "third": {"300 K": [4.6e-05, 0.00046, 0.0046, 0.039], "600 K": [2.4e-05, 0.00024, 0.0024, 0.021], "900 K": [1.6e-05, 0.00016, 0.0016, 0.015]}}, "undoped_seebeck_coefficient_microvolt_per_K": {"900 K": 1059}, "undoped_seebeck_coefficient_with_scattering_by_density_of_states_microvolt_per_K": {"900 K": 1145}, "undoped_seebeck_coefficient_by_axis_microvolt_per_K": {"best conducting": {"900 K": null}, "second": {"900 K": 1033}, "third": {"900 K": 1036}}, "undoped_conductivity_over_relaxation_time_1e18_per_ohm_m_s": {"900 K": 1.2e-05}, "undoped_conductivity_over_relaxation_time_by_axis_1e18_per_ohm_m_s": {"best conducting": {"900 K": null}, "second": {"900 K": 1.1e-05}, "third": {"900 K": 7.7e-06}}, "undoped_carriers_of_each_sign_per_cm3": {"900 K": 1.7e+16}, "fermi_level_above_the_conduction_band_bottom_eV": {"300 K": [-0.21, -0.15, -0.09, -0.03], "600 K": [-0.44, -0.32, -0.2, -0.08], "900 K": [-0.68, -0.5, -0.32, -0.14]}, "conductivity_mass_in_electron_masses": {"300 K": [280, 280, 280, 330], "600 K": [560, 560, 570, 640], "900 K": [830, 830, 840, 920]}, "seebeck_mass_in_electron_masses": {"300 K": [7.7, 7.7, 7.5, 6.1], "600 K": [4.8, 4.8, 4.8, 4.3], "900 K": [3.7, 3.7, 3.6, 3.3]}, "highest_power_factor_over_relaxation_time_1e10_W_per_m_K2_s": {"300 K": 0.22, "600 K": 0.15, "900 K": 0.13}, "doping_at_that_power_factor_per_cm3": {"300 K": 6e+20, "600 K": 8e+20, "900 K": 1e+21}, "seebeck_coefficient_at_that_power_factor_microvolt_per_K": {"300 K": -202, "600 K": -204, "900 K": -204}, "gap_of_these_bands_eV": 1.95}, "structure": {"cell": {"a": 6.372, "b": 9.68, "c": 9.862, "beta": 104.24}, "sites": [["Cs", "4e", 0.3258, 0.1186, 0.6628], ["U", "2a", 0, 0, 0], ["O", "4e", 0.2134, 0.1002, 0.963], ["Br", "4e", 0.1571, 0.0602, 0.2869], ["Br", "4e", 0.2576, 0.7404, 0.5279]], "relaxed_in": "r²SCAN+rVV10", "starting_structure": "a measured one from the Crystallography Open Database"}, "ground_state": {"method": "r²SCAN+rVV10", "program": "dft", "energy_above_hull_meV_per_atom": 0, "magnetic_order": "none"}, "notes_on_the_results": {"notes": ["Those differ slightly, which adds to the error of any difference between the runs, and can by itself fail a check.", "The undoped crystal's own electrons and holes change the coefficient by 10 μV/K or more up to 10¹⁸ per cm³ at 900 K, and the second set's often at heavier doping and lower temperature too. Those values hang on the gap, and on giving electrons and holes the same relaxation time. r²SCAN usually makes a gap too narrow.", "The electrons are so heavy that they may hop rather than move in bands, which the calculation assumes.", "The bands have a gap of 1.95 eV, against a gap of 2.15 eV without spin–orbit coupling. r²SCAN puts empty f bands too low and filled ones too high, so these results would be unreliable if the narrow f bands of U lay near a band edge, which this calculation doesn't tell.", "Within 0.3 eV of their bottom, the conduction bands have minima at the zone-boundary point k = (0, 0.5, 0.5) (one valley), at the zone-boundary point k = (0.5, 0.5, 0) (one valley, 0.02 eV higher), at the zone-boundary point k = (0.5, 0, 0) (one valley, 0.12 eV higher) and at the zone-boundary point k = (0, 0.5, 0.5) (one valley, 0.14 eV higher). Here k is in the reciprocal axes of the conventional cell. Valleys with a barrier of under 15 meV between them count as one. Where two bands cross, the interpolation can make the crossing look like a valley.", "The electrons are so heavy that their band is probably the f band of U, so these values are unreliable.", "The sums count the calculated bands' states within 1.2 eV of the band edges, with BoltzTraP2's limit on the Fermi function's argument (fd._FD_XMAX) set to 60. For the second set, our script finds the mean squared velocity at each energy in bins of 0.005 meV, on up to eight randomly shifted k-meshes.", "BoltzTraP2 interpolated the bands from 144 k-points that symmetry leaves distinct, and misses further points near the edges by about 1 meV. The crystal's lattice planes lie up to 9.7 Å apart, so each k-point near a band edge was put on a line of 16 across the zone, at right angles to those planes. As a check, the sums were repeated with lines of half as many, and with a Fourier series that is smoother from one line to the next, each time with other random shifts. That changes the given tables of Seebeck coefficients and conductivities by 5% or less, with a coefficient's size taken as at least 86 μV/K and at most 500. Any that it changes by over 5%, or doesn't give, is null, as is an axis's coefficient wherever its conductivity is. So is any mass or power factor that rests on one, or itself changes by over 10%, or whose best doping isn't settled.", "The undoped values hang on the gap, and the coefficient above all on the assumption that electrons and holes have the same relaxation time. At 900 K they hold only for a perfect crystal, since a real one's defects can outnumber so few carriers. At 300 and 600 K so few carriers cross the gap that they aren't given.", "The highest power factor is sought among the dopings of 10¹⁷ to 10²¹ per cm³ that give the coefficient the carriers' own sign, and leave the Fermi level within 0.5 eV of the gap. At 900 K it is still rising at one of those limits."]}, "run_times": {"this_property": ["r²SCAN single point (18 atoms, 20 k-points): 13 s on 4 vCPUs (AMD EPYC).", "r²SCAN single point (18 atoms, 60 k-points): 12 s on 16 vCPUs (AMD EPYC).", "r²SCAN single point with band energies (18 atoms, 20 k-points, bands at 75 k-points): 27 s on 16 vCPUs (AMD EPYC).", "r²SCAN single point with band energies (18 atoms, 20 k-points, bands at 10 k-points): 28 s on 4 vCPUs (AMD EPYC).", "r²SCAN+SOC single point with band energies, 2 runs (18 atoms, 20 k-points): 30 s (bands at 24 k-points) and 39 s (bands at 36 k-points) on 16 vCPUs (AMD EPYC).", "r²SCAN+SOC single point with band energies (18 atoms, 20 k-points, bands at 126 k-points): 6.9 min on 16 vCPUs (Intel Xeon).", "BoltzTraP2, band interpolation and Boltzmann transport, 3 runs (18 atoms, 26 bands): from 12 s (80 irreducible k-points) to 13 s (144 irreducible k-points) on 4 vCPUs (AMD EPYC), summing to 38 s.", "BoltzTraP2, band interpolation and search for valleys (18 atoms, 26 bands, 24 irreducible k-points): 2 s on 4 vCPUs (AMD EPYC).", "Together these used 2.4 vCPU-hours."]}}